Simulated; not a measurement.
{"formula": "RbAlF4", "space_group": "P4/mmm", "property": "Seebeck coefficient against doping and temperature", "of": {"carriers": "holes"}, "method": {"name": "Boltzmann equation at a constant relaxation time, on r²SCAN's bands with spin–orbit coupling", "program": "The DFT code and BoltzTraP2 26.3.1", "known_error": "In our only tests with gaps over 1 eV in r²SCAN, on three oxides and TiCoSb, whose gaps reach 2.2 eV, it fell short of all 14 measured coefficients, typically by a third."}, "notes": ["BoltzTraP2 interpolated the bands from 139 k-points that symmetry leaves distinct, and misses further points near the edges by about 1 meV.", "Each mass is that of one parabolic band with as many holes and the same conductivity or Seebeck coefficient.", "The values without an axis are for grains of all orientations side by side.", "While one sign of carrier conducts, the coefficient depends on how the relaxation time changes with energy, and not on its length. The second set of values has scattering in proportion to the density of states, which in doped crystals missed measurements by more, nearly always falling short, and sometimes had the wrong sign.", "Doping only moves the Fermi level in the static crystal's bands, which is crude at 10²¹ per cm³. Phonon drag and polarons are left out, and whether the crystal can be so doped or so heated isn't calculated.", "The remaining notes are on the crystal's structure and ground state.", "A measured crystal that otherwise matches it is reported with a distortion to a lower symmetry, which the calculated one lacks.", "The gap of a halide in r²SCAN is typically 25 to 35% too narrow, by our tests."], "caution": "Some of these results are doubtful; see the notes after them.", "structure": {"cell": {"a": 3.658, "c": 6.267}, "sites": [["Rb", "1a", 0, 0, 0], ["Al", "1d", 0.5, 0.5, 0.5], ["F", "2e", 0, 0.5, 0.5], ["F", "2h", 0.5, 0.5, 0.2186]], "relaxed_in": "r²SCAN", "starting_structure": "a calculated one from the Materials Project"}, "values": {"net_doping_per_cm3": [1e+18, 1e+19, 1e+20, 1e+21], "seebeck_coefficient_microvolt_per_K": {"300 K": [801, 602, 405, 214], "600 K": [874, 676, 477, 280], "900 K": [906, 708, 509, 311]}, "seebeck_coefficient_with_scattering_by_density_of_states_microvolt_per_K": {"300 K": [737, 539, 342, 162], "600 K": [857, 658, 461, 270], "900 K": [909, 711, 513, 317]}, "seebeck_coefficient_by_axis_microvolt_per_K": {"a": {"300 K": [812, 614, 416, 225], "600 K": [888, 690, 491, 294], "900 K": [919, 720, 522, 324]}, "c": {"300 K": [780, 581, 384, 191], "600 K": [837, 639, 440, 242], "900 K": [863, 664, 466, 267]}}, "conductivity_over_relaxation_time_1e18_per_ohm_m_s": {"300 K": [0.0054, 0.054, 0.54, 5.0], "600 K": [0.0041, 0.041, 0.41, 4.0], "900 K": [0.0035, 0.035, 0.35, 3.5]}, "conductivity_over_relaxation_time_by_axis_1e18_per_ohm_m_s": {"a": {"300 K": [0.0053, 0.053, 0.53, 5.1], "600 K": [0.0045, 0.045, 0.45, 4.4], "900 K": [0.0041, 0.041, 0.41, 4.1]}, "c": {"300 K": [0.0056, 0.056, 0.55, 5.0], "600 K": [0.0034, 0.034, 0.33, 3.2], "900 K": [0.0024, 0.024, 0.24, 2.3]}}, "fermi_level_below_the_valence_band_top_eV": {"300 K": [-0.18, -0.12, -0.06, 0.01], "600 K": [-0.41, -0.3, -0.18, -0.05], "900 K": [-0.67, -0.49, -0.31, -0.12]}, "conductivity_mass_in_electron_masses": {"300 K": [5.2, 5.2, 5.3, 5.6], "600 K": [6.9, 6.9, 6.9, 7.1], "900 K": [7.9, 7.9, 8.0, 8.1]}, "seebeck_mass_in_electron_masses": {"300 K": [11, 11, 11, 11], "600 K": [9.5, 9.5, 9.5, 9.4], "900 K": [8.1, 8.1, 8.1, 8.0]}, "highest_power_factor_over_relaxation_time_1e10_W_per_m_K2_s": {"300 K": 23, "600 K": 31, "900 K": 34}, "doping_at_that_power_factor_per_cm3": {"300 K": 1e+21, "600 K": 1e+21, "900 K": 1e+21}, "seebeck_coefficient_at_that_power_factor_microvolt_per_K": {"300 K": 214, "600 K": 280, "900 K": 311}, "gap_of_these_bands_eV": 8.06}, "ground_state": {"method": "r²SCAN", "program": "dft", "energy_above_hull_meV_per_atom": 0, "magnetic_order": "none"}, "notes_on_the_results": {"notes": ["The holes are so heavy that they may hop rather than move in bands, which the calculation assumes.", "The bands have a gap of 8.06 eV, against a gap of 8.06 eV without spin–orbit coupling.", "Within 0.3 eV of their top, the valence bands have maxima at X (2 valleys) and at A (one valley, shared by 2 bands). Valleys with a barrier of under 15 meV between them count as one.", "The highest power factor is sought among the dopings of 10¹⁷ to 10²¹ per cm³ that give the coefficient the carriers' own sign, and leave the Fermi level within 0.5 eV of the gap. At 300, 600 and 900 K it is still rising at one of those limits."]}, "run_times": {"this_property": ["r²SCAN+SOC single point with band energies, 2 runs (6 atoms, 100 k-points): 12 s (bands at 19 k-points) and 18 s (bands at 54 k-points) on 4 vCPUs (Intel Xeon).", "r²SCAN+SOC single point with band energies (6 atoms, 100 k-points, bands at 106 k-points): 10 s on 16 vCPUs (Intel Xeon).", "BoltzTraP2, band interpolation and Boltzmann transport (6 atoms, 7 bands, 139 irreducible k-points): 7 s on 4 vCPUs (AMD EPYC).", "BoltzTraP2, band interpolation and search for valleys (6 atoms, 7 bands, 139 irreducible k-points): 3 s on 4 vCPUs (AMD EPYC).", "Together these used 5.3 vCPU-minutes."]}}